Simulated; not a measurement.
{"formula": "K4SnSe4", "space_group": "Pnma", "property": "spin–orbit splittings at the band edges", "method": {"name": "r²SCAN with spin–orbit coupling", "program": "dft", "known_error": "In our tests on 11 semiconductors with no atom heavier than tellurium, r²SCAN's split-off energies were typically 5% under the measured ones (in Carrier and Wei, arXiv:cond-mat/0403409), while its gaps are usually too narrow, and its spin splittings have had only one test against measurement (Sakano et al., arXiv:1205.3005)."}, "notes": ["The bands, and so the gap, were made self-consistent with spin–orbit coupling, with no atom moved.", "The crystal has an inversion, which with time reversal keeps every level twofold, so no band's spins are split.", "The remaining notes are on the crystal's structure and ground state.", "The gap in r²SCAN+rVV10 is typically 20 to 30% too narrow, by our tests."], "caution": "The crystal's structure or ground state is in some doubt; see the notes after the results.", "values": {"r²SCAN_gap_without_the_coupling_eV": 2.21, "r²SCAN_gap_with_the_coupling_eV": 2.16, "valence_top_at": "Γ", "conduction_bottom_at": "Γ", "valence_spin_splitting_meV": 0, "valence_spin_splitting_coefficient_α_eV_Å": 0, "conduction_spin_splitting_meV": 0, "conduction_spin_splitting_coefficient_α_eV_Å": 0}, "structure": {"cell": {"a": 14.338, "b": 10.193, "c": 8.368}, "sites": [["K", "4a", 0, 0, 0], ["K", "4c", 0.0791, 0.25, 0.4903], ["K", "8d", 0.2238, 0.5492, 0.342], ["Sn", "4c", 0.3339, 0.25, 0.2398], ["Se", "4c", 0.17, 0.25, 0.1194], ["Se", "4c", 0.3245, 0.25, 0.5439], ["Se", "8d", 0.0826, 0.5475, 0.6469]], "relaxed_in": "r²SCAN+rVV10", "starting_structure": "a calculated one from the Materials Project"}, "ground_state": {"method": "r²SCAN+rVV10", "program": "dft", "energy_above_hull_meV_per_atom": 0, "magnetic_order": "none"}, "notes_on_the_results": {"notes": ["Without the coupling, neither edge is a threefold level that lies clear of the other bands, so no split-off energy is given.", "The remaining notes are on the crystal's structure and ground state.", "Learned potentials relaxed some other structures of this formula and put them higher, and DFT didn't calculate them, so one may still be lower."]}, "run_times": {"this_property": ["r²SCAN single point (36 atoms, 8 k-points): 30 s on 4 vCPUs (AMD EPYC).", "r²SCAN single point (36 atoms, 36 k-points): 22 s on 16 vCPUs (AMD EPYC).", "r²SCAN single point with band energies, 2 runs (36 atoms, 8 k-points): 15 s (bands at 4 k-points) and 27 s (bands at 28 k-points) on 16 vCPUs (AMD EPYC).", "r²SCAN+SOC single point with band energies (36 atoms, 8 k-points, with a search for the band edges over many further k-points): 63 s on 16 vCPUs (AMD EPYC).", "Together these used 36 vCPU-minutes."]}}